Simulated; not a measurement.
{"formula": "MnGa2Se4", "space_group": "I-4", "property": "electronic permittivity and Born charges", "method": {"name": "HSE06 perturbation theory, with the ions held, on the structure from r²SCAN, in its magnetic order and averaged over that order's domains", "program": "dft", "known_error": "In our tests of HSE06 on 15 magnetic insulators, beside four in which it gave no value or didn't finish, the electronic permittivity was typically 6% from the measured one, and no crystal's mean error was much over 10%, except in two compounds of Eu, whose values were 20 and 51% too high."}, "notes": ["The indices and the reflectance, at normal incidence, hold well below the gap and above the vibrations, and the polarisability is by Clausius and Mossotti's relation. A single permittivity is a mean over directions, and the single index and the reflectance follow from the mean electronic permittivity. The principal indices are listed lowest first, and the birefringence is their spread.", "Tensors have x along a and y in the plane of a and b, and a Born tensor is that of the atom at its site's listed position, with a row for each direction of the field. An element's sites are numbered in the structure's order.", "The structure's stability wasn't tested in HSE06.", "The remaining notes are on the crystal's structure and ground state.", "r²SCAN can choose the wrong magnetic order, or give one to a crystal that really has none."], "caution": "Some of these results are doubtful; see the notes after them.", "values": {"electronic_permittivity": 6.13, "refractive_index": 2.48, "principal_refractive_indices": [2.466, 2.466, 2.498], "birefringence": 0.032, "reflectance_below_the_gap": 0.18, "electronic_polarisability_Å3_per_formula_unit": 26.6, "electronic_permittivity_tensor": [[6.08, 0, 0], [0, 6.08, 0], [0, 0, 6.24]], "born_charges_e": [{"site": "Mn", "mean": 1.95, "tensor": [[2.11, -0.35, 0], [0.35, 2.11, 0], [0, 0, 1.64]]}, {"site": "Ga1", "mean": 2.66, "tensor": [[2.67, 0.59, 0], [-0.59, 2.67, 0], [0, 0, 2.65]]}, {"site": "Ga2", "mean": 2.63, "tensor": [[2.44, -0.33, 0], [0.33, 2.44, 0], [0, 0, 3.03]]}, {"site": "Se", "mean": -1.81, "tensor": [[-1.94, -0.36, -0.47], [-0.41, -1.66, 0.4], [-0.48, 0.32, -1.83]]}]}, "structure": {"cell": {"a": 5.701, "c": 10.848}, "sites": [["Mn", "2a", 0, 0, 0], ["Ga", "2b", 0, 0, 0.5], ["Ga", "2c", 0, 0.5, 0.25], ["Se", "8g", 0.2346, 0.2466, 0.6335]], "relaxed_in": "r²SCAN", "starting_structure": "a measured one from the Crystallography Open Database"}, "ground_state": {"method": "r²SCAN", "program": "dft", "energy_above_hull_meV_per_atom": 0, "magnetic_order": "antiferromagnetic"}, "notes_on_the_results": {"notes": ["The field's k-mesh was a little too coarse. So HSE06's response is corrected by half of the change that PBEsol+U shows from that mesh to a converged one, since HSE06's electronic permittivity changed by about that share in our tests. Uncorrected, the mean electronic permittivity is 6.09.", "The remaining notes are on the crystal's structure and ground state.", "Without a U, the gap in r²SCAN of a compound with moments on an open d shell can be several times too narrow."]}, "run_times": {"this_property": ["HSE06 single point (14 atoms, 18 k-points, spin-polarised): 4.1 min on 16 vCPUs (AMD EPYC).", "HSE06 DFPT permittivity and Born charges with their ground state, 2 runs (14 atoms, spin-polarised): 15 min (18 k-points) and 89 min (60 k-points) on 32 vCPUs (AMD EPYC).", "PBEsol+U single point (14 atoms, 32 k-points, spin-polarised): 76 s on 4 vCPUs (Intel Xeon).", "PBEsol+U single point (14 atoms, 126 k-points, spin-polarised): 33 s on 16 vCPUs (AMD EPYC).", "PBEsol+U single point with band energies, 2 runs (14 atoms, 126 k-points, spin-polarised): 43 s (bands at 29 k-points) and 79 s (bands at 134 k-points) on 16 vCPUs (AMD EPYC).", "PBEsol+U DFPT permittivity and Born charges with their ground state, 2 runs (14 atoms, spin-polarised): 78 s (18 k-points) and 5.1 min (60 k-points) on 16 vCPUs (AMD EPYC).", "PBEsol+U DFPT permittivity and Born charges with their ground state (14 atoms, 60 k-points, 480-point k-mesh for the field's response in a reduced basis, spin-polarised): 15 min on 32 vCPUs (Intel Xeon).", "Together these used 67 vCPU-hours."]}}